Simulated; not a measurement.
{"material": "amorphous Si₁₉Te₈₁", "nominal_atomic_percent": {"Si": 19.0, "Te": 81.0}, "how_its_cells_were_made": "A learned potential (a NEP) cooled 6 melts of about 100 atoms (starting temperature 1200 K) at 0.7 K/ps, under 0.3 GPa, and another, PET-MAD, annealed them. VASP, in r²SCAN+rVV10 without spin, then relaxed each glass's atoms and volume at 0 K. The melts were cooled under a load, which was chosen to bring six trial glasses near their measured densities. So fast a quench leaves more disorder than a real glass has, and the composition may really crystallise or unmix.", "cell": "Number 5 of 6. One cell's values scatter about the glass's.", "atoms_in_the_cell": {"Si": 19, "Te": 81}, "structure": {"method": "A learned potential's quench, last relaxed in r²SCAN+rVV10 by our DFT code.", "cubic_cell_side_angstrom": 15.334, "positions_angstrom": {"Si": [[14.17, 7.53, 8.84], [2.6, 1.89, 8.95], [6.57, 4.1, 3.67], [11.57, 3.99, 14.86], [9.33, 13.41, 4.33], [14.23, 5.57, 6.42], [0.77, 2.76, 5.33], [9.85, 11.11, 14.93], [8.11, 4.47, 13.53], [5.12, 2.93, 13.92], [12.66, 3.85, 6.52], [6.11, 13.68, 4.05], [8.79, 2.23, 13.68], [4.98, 3.7, 11.67], [9.22, 5.29, 5.92], [4.58, 1.86, 10.24], [0.4, 15.07, 10.1], [5.46, 9.21, 6.25], [10.21, 10.55, 11.35]], "Te": [[10.43, 13.05, 11.65], [4.18, 10.73, 7.79], [7.13, 4.98, 11.24], [4.35, 7.35, 13.47], [4.42, 7.13, 3.17], [13.66, 12.61, 14.92], [14.37, 6.88, 12.56], [7.93, 12.41, 13.87], [4.27, 8.84, 11.18], [6.92, 8.64, 15.28], [13.28, 12.61, 11.8], [9.9, 1.48, 11.51], [3.83, 0.11, 11.94], [0.62, 14.1, 5.36], [14.67, 1.54, 0.6], [4.37, 14.99, 1.03], [14.05, 1.74, 6.48], [8.23, 5.63, 2.49], [12.45, 11.66, 5.88], [11.48, 9.99, 9.25], [12.56, 3.27, 12.62], [12.8, 0.29, 2.73], [11.35, 3.52, 8.62], [1.92, 11.9, 15.23], [15.26, 9.49, 12.29], [0.92, 13.68, 12.23], [1.42, 1.53, 3.3], [13.33, 14.45, 9.61], [2.98, 5.14, 10.93], [1.41, 4.2, 13.59], [9.9, 5.85, 8.29], [1.72, 13.97, 1.71], [7.86, 13.52, 2.25], [10.83, 15.28, 4.91], [0.18, 12.02, 7.21], [14.32, 13.31, 3.15], [10.35, 11.11, 4.14], [0.48, 9.36, 9.56], [6.69, 0.92, 13.96], [13.28, 7.91, 6.48], [2.2, 14.77, 8.35], [10.2, 2.08, 0.43], [6.43, 1.23, 8.68], [4.99, 0.67, 3.57], [8.76, 7.42, 4.61], [10.78, 12.37, 7.93], [13.35, 4.6, 1.24], [13.51, 0.79, 13.52], [7.74, 8.85, 7.31], [0.25, 5.06, 4.38], [9.07, 9.6, 1.45], [2.36, 9.64, 1.46], [2.82, 3.26, 6.86], [6.27, 4.76, 15.26], [5.73, 11.08, 14.97], [2.91, 2.24, 14.98], [11.18, 9.55, 13.44], [4.12, 4.39, 3.08], [7.87, 9.62, 11.37], [12.21, 6.93, 2.36], [0.66, 2.19, 10.58], [7.28, 10.99, 9.07], [11.02, 4.09, 4.58], [4.53, 6.77, 9.25], [0.11, 9.64, 3.03], [3.91, 7.21, 5.93], [7.49, 13.53, 6.13], [7.95, 15.03, 10.38], [1.82, 9.9, 6.37], [13.38, 9.15, 1.22], [5.98, 10.11, 3.93], [10.09, 5.94, 14.09], [1.92, 6.65, 14.76], [6.95, 4.22, 6.15], [12.38, 7.11, 10.63], [0.29, 5.52, 8.51], [4.13, 12.14, 3.86], [2.59, 11.72, 11.19], [11.14, 13.17, 0.36], [5.12, 13.17, 11.16], [7.4, 1.85, 2.81]]}}, "density": {"method": "The volume that VASP's r²SCAN+rVV10 gave after the learned potential's quench.", "known_error": "It was about 4% under the measured density in 32 chalcogenide glasses and films.", "g_per_cm3": 5.01}, "thermal_conductivity": {"method": "Calculated by the harmonic theory of Allen and Feldman, in r²SCAN+rVV10 without spin, by our plane-wave PAW DFT code. That relaxed the cell's atoms again at its volume, to 0.003 eV/Å, and found its force constants by perturbation theory, at 300 eV and Γ. They were interpolated to 4×4×4 wavevectors. The long-ranged forces of the Born charges are left out in this cell, where the filled and empty levels at that k-point, which may be a defect's, lie within 0.5 eV, and the levels there are smeared by 0.05 eV. A mode's diffusivity sums its couplings to the others by the heat flux, and we gave that sum's delta function a Gaussian's standard deviation of 0.29 meV, which is four spacings of the lower half of the modes. The modes have Bose–Einstein statistics, and the structure is frozen at every temperature. Anharmonicity, the long free paths of sound waves, any electrons' heat and a film's interfaces are left out.", "known_error": "It usually reads low, and it failed its check on changes. For about 35 chalcogenide glasses and films at room temperature, it gave a median of about 0.75 of the measured value, and 0.6 to 1.15 for eight in ten. Most bulk selenides read about 0.7, as did Ge₂Sb₂Te₅, the best-measured film, while one laboratory's films and two Te-rich glasses mostly read high. It followed the changes among bulk Ge–Ga–Se glasses, but among like tellurides it did worse than assuming none. Other temperatures are unchecked, and many such glasses soften or crystallise below 600 K.", "at_300_k_w_per_m_k": 0.109, "along_x_y_and_z_at_300_k_w_per_m_k": [0.121, 0.112, 0.0944], "by_temperature_w_per_m_k": {"100 K": 0.103, "150 K": 0.107, "200 K": 0.108, "250 K": 0.109, "300 K": 0.109, "400 K": 0.11, "500 K": 0.11, "600 K": 0.11}}, "run_times": ["r²SCAN+rVV10 relaxation, perturbation theory and Allen–Feldman sums in our DFT code (100 atoms): 3,152 s on 16 vCPUs (AMD EPYC)."]}